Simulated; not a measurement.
{"formula": "RbSb2(C2O4)F5", "space_group": "P2_12_12_1", "property": "band gap", "method": {"name": "HSE06, without phonons or spin–orbit coupling, but for the values that name the coupling", "program": "dft", "known_error": "In our tests on crystals other than halides to which it gave 4 to 6 eV, HSE06 missed 14 measured band gaps by 0.4 eV on average, nearly always too narrow, and 28 edges of absorption by as much, either way."}, "notes": ["The change that spin–orbit coupling makes to the gap is from HSE06 made self-consistent with it.", "Coordinates of k are in the reciprocal axes of the conventional cell."], "values": {"band_gap_eV": 4.61, "gap_type": "indirect", "valence_top_at": "Γ", "conduction_bottom_at": "zone-boundary point k = (0.5, 0.5, 0)", "least_direct_gap_eV": 4.7, "least_direct_gap_at": "Γ", "band_gap_with_spin_orbit_eV": 4.61, "least_direct_gap_with_spin_orbit_eV": 4.68}, "structure": {"cell": {"a": 5.924, "b": 6.676, "c": 22.686}, "sites": [["Rb", "4a", 0.0189, 0.0059, 0.4953], ["Sb", "4a", 0.0125, 0.9892, 0.1146], ["Sb", "4a", 0.0314, 0.0483, 0.8591], ["C", "4a", 0.1798, 0.9451, 0.7355], ["C", "4a", 0.1851, 0.869, 0.2549], ["O", "4a", 0.0585, 0.7833, 0.221], ["O", "4a", 0.0567, 0.8662, 0.7744], ["O", "4a", 0.1974, 0.8856, 0.6835], ["O", "4a", 0.2182, 0.8165, 0.3094], ["F", "4a", 0.0686, 0.4244, 0.4696], ["F", "4a", 0.1791, 0.2314, 0.9189], ["F", "4a", 0.183, 0.2045, 0.0751], ["F", "4a", 0.2549, 0.8554, 0.8888], ["F", "4a", 0.2608, 0.8043, 0.0973]], "relaxed_in": "r²SCAN", "starting_structure": "a calculated one from the Materials Project"}, "ground_state": {"method": "r²SCAN", "program": "dft", "energy_above_hull_meV_per_atom": 36, "band_gap_eV": 3.51, "band_gap_with_spin_orbit_eV": 3.51, "magnetic_order": "none"}, "run_times": {"this_property": ["HSE06 single point with band energies, 2 runs (56 atoms): 48 s (12 k-points, bands at 6 k-points) and 55 s (9 k-points, bands at 1 k-point) on 32 vCPUs.", "HSE06+SOC single point with band energies (56 atoms, 9 k-points, bands at 1 k-point): 4.7 min on 32 vCPUs (AMD EPYC).", "Together these used 3.4 vCPU-hours."]}}